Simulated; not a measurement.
{"formula": "Cs2NaAl3F12", "space_group": "R-3m", "property": "phonon spectrum", "method": {"name": "harmonic phonons by finite displacements in r²SCAN", "program": "Our DFT code for the forces and phonopy 4.13 for the interpolation, with our own scripts for the force constants and sums", "known_error": "In our tests of r²SCAN, 11 of 136 crystals with a measured structure had an imaginary mode, and in 7 crystals whose lowest mode was at 20i to 73i cm⁻¹, VASP's lay within 9 cm⁻¹ of it."}, "notes": ["The force constants are from frozen waves at 4 distinct wavevectors, on a superlattice that is at least 14 Å across.", "The LO–TO splitting is from Born charges and ε∞ found by perturbation theory in our DFT code with r²SCAN.", "The optical frequencies at Γ are without the shift of the longitudinal modes.", "The zone's boundary is listed only where a wave doubles the cell.", "The dispersion's lines are in the reciprocal axes of the conventional cell, and run from Γ up to the wave that doubles the primitive cell. A point with * is interpolated, which is least sure for the lowest branches, and can make a real mode imaginary. At ζ = 0 the longitudinal modes have their shift for that direction.", "A negative frequency is an imaginary one.", "Wavevectors q are in the reciprocal axes of the conventional cell.", "The remaining notes are on the crystal's structure and ground state.", "The gap of a halide in r²SCAN is typically 25 to 35% too narrow, by our tests."], "caution": "Some of these results are doubtful; see the notes after them.", "structure": {"cell": {"a": 7.026, "c": 18.229}, "sites": [["Cs", "6c", 0, 0, 0.3785], ["Na", "3a", 0, 0, 0], ["Al", "9d", 0.5, 0, 0.5], ["F", "18h", 0.1251, 0.8749, 0.173], ["F", "18h", 0.1545, 0.8455, 0.9295]], "relaxed_in": "r²SCAN", "starting_structure": "a measured one from the Crystallography Open Database"}, "values": {"has_imaginary_modes": true, "most_imaginary_frequency_cm-1": -12, "most_imaginary_at": "q = (0, 0, 3/2)", "highest_frequency_cm-1": 776, "optical_frequencies_at_gamma_cm-1": [44, 44, 54, 54, 62, 72, 72, 75, 128, 129, 165, 165, 183, 183, 188, 208, 219, 219, 234, 234, 239, 239, 246, 246, 248, 317, 323, 323, 339, 344, 344, 352, 352, 357, 378, 414, 443, 443, 445, 533, 556, 556, 565, 586, 586, 610, 624, 624, 687, 688, 688], "highest_longitudinal_frequency_at_gamma_cm-1": 776, "frequencies_at_zone_boundary_cm-1": {"q = (0, 0, 3/2)": [-12, -12, 50, 50, 59, 63, 63, 66, 71, 71, 107, 118, 120, 182, 182, 183, 183, 203, 203, 215, 219, 219, 227, 233, 241, 241, 266, 266, 316, 323, 323, 336, 336, 339, 353, 353, 362, 372, 417, 445, 455, 455, 535, 556, 556, 567, 586, 586, 610, 625, 625, 676, 676, 775], "q = (0, 1/2, 1)": [9, 38, 46, 49, 54, 59, 64, 68, 97, 98, 105, 134, 137, 157, 161, 166, 189, 193, 198, 205, 214, 223, 238, 248, 253, 256, 259, 275, 316, 320, 327, 335, 338, 355, 357, 393, 399, 416, 422, 449, 456, 466, 483, 484, 515, 535, 578, 593, 636, 656, 675, 676, 697, 721], "q = (1/2, 0, 1/2)": [40, 43, 44, 46, 63, 66, 73, 73, 75, 89, 109, 135, 140, 142, 158, 165, 179, 181, 212, 221, 229, 230, 230, 236, 249, 258, 263, 264, 319, 323, 326, 336, 336, 359, 361, 389, 401, 417, 420, 441, 459, 463, 492, 497, 514, 536, 576, 593, 636, 655, 680, 688, 695, 703]}, "dispersion_cm-1": {"(ζ, 0, 0)": {"ζ = 0": [0, 0, 0, 44, 44, 54, 62, 72, 72, 74, 75, 128, 129, 165, 166, 183, 184, 188, 208, 219, 219, 234, 238, 239, 239, 246, 248, 248, 317, 323, 338, 339, 344, 352, 352, 357, 378, 396, 414, 443, 443, 445, 533, 556, 565, 576, 586, 610, 624, 624, 659, 687, 688, 688], "ζ = 3/4*": [25, 36, 47, 48, 58, 60, 71, 74, 80, 88, 112, 118, 119, 155, 168, 173, 187, 190, 205, 213, 222, 229, 235, 243, 245, 251, 253, 264, 321, 325, 335, 336, 351, 352, 357, 362, 371, 377, 412, 449, 458, 462, 500, 529, 530, 570, 571, 596, 616, 644, 658, 679, 682, 747], "ζ = 3/2": [9, 38, 46, 49, 54, 59, 64, 68, 97, 98, 105, 134, 137, 157, 161, 166, 189, 193, 198, 205, 214, 223, 238, 248, 253, 256, 259, 275, 316, 320, 327, 335, 338, 355, 357, 393, 399, 416, 422, 449, 456, 466, 483, 484, 515, 535, 578, 593, 636, 656, 675, 676, 697, 721]}, "(ζ, ζ, 0)": {"ζ = 0": [0, 0, 0, 44, 44, 54, 62, 72, 72, 74, 75, 128, 129, 165, 166, 183, 184, 188, 208, 219, 219, 234, 238, 239, 239, 246, 248, 248, 317, 323, 338, 339, 344, 352, 352, 357, 378, 396, 414, 443, 443, 445, 533, 556, 565, 576, 586, 610, 624, 624, 659, 687, 688, 688], "ζ = 1/3*": [31, 39, 47, 51, 55, 59, 64, 88, 93, 106, 108, 116, 125, 144, 168, 178, 178, 192, 200, 205, 224, 229, 242, 242, 252, 257, 263, 268, 311, 331, 333, 341, 341, 344, 373, 395, 395, 407, 410, 455, 456, 460, 490, 499, 542, 547, 549, 549, 660, 661, 679, 679, 693, 710], "ζ = 1/2": [9, 38, 46, 49, 54, 59, 64, 68, 97, 98, 105, 134, 137, 157, 161, 166, 189, 193, 198, 205, 214, 223, 238, 248, 253, 256, 259, 275, 316, 320, 327, 335, 338, 355, 357, 393, 399, 416, 422, 449, 456, 466, 483, 484, 515, 535, 578, 593, 636, 656, 675, 676, 697, 721]}, "(0, 0, ζ)": {"ζ = 0": [0, 0, 0, 44, 44, 54, 54, 62, 72, 72, 91, 128, 129, 165, 165, 183, 183, 208, 209, 219, 219, 234, 234, 239, 239, 246, 246, 254, 317, 323, 323, 339, 344, 344, 352, 352, 357, 378, 419, 443, 443, 445, 533, 556, 556, 566, 586, 586, 610, 624, 624, 688, 688, 776], "ζ = 3/4*": [11, 11, 50, 50, 53, 53, 53, 60, 73, 73, 88, 125, 130, 171, 171, 183, 183, 212, 213, 218, 218, 219, 219, 241, 241, 248, 258, 258, 317, 323, 323, 339, 340, 340, 353, 353, 359, 375, 418, 445, 449, 449, 534, 556, 556, 567, 586, 586, 610, 624, 624, 682, 682, 776], "ζ = 3/2": [-12, -12, 50, 50, 59, 63, 63, 66, 71, 71, 107, 118, 120, 182, 182, 183, 183, 203, 203, 215, 219, 219, 227, 233, 241, 241, 266, 266, 316, 323, 323, 336, 336, 339, 353, 353, 362, 372, 417, 445, 455, 455, 535, 556, 556, 567, 586, 586, 610, 625, 625, 676, 676, 775]}}, "density_of_states": {"bin_width_cm-1": 40, "percent_of_modes": [4, 11, 7, 4, 8, 9, 9, 1, 11, 5, 3, 6, 3, 4, 4, 2, 5, 4, 1, 0], "percent_imaginary": "<0.1"}, "mean_frequency_cm-1": null, "zero_point_energy_meV_per_atom": null, "vibrational_entropy_J_per_K_mol_atoms": null, "isochoric_heat_capacity_J_per_K_mol_atoms": null}, "ground_state": {"method": "r²SCAN", "program": "our DFT code", "energy_above_hull_meV_per_atom": 0, "magnetic_order": "none"}, "notes_on_the_results": {"notes": ["There are imaginary modes at 1 of the 4 wavevectors that were calculated. The lowest calculated mode is 12i cm⁻¹ at q = (0, 0, 3/2). It has 64% of its kinetic energy on Cs and 35% on F, and moves the atoms mostly perpendicular to c. Cs moves furthest. So the crystal would probably distort at 0 K, unless zero-point motion prevents it. Heat can make such a structure stable, which harmonic phonons can't show.", "The sums over the modes don't count as values, since they need every mode to be real. With every imaginary mode taken as a real one of the same size, the sums over the zone give a mean frequency of 311 cm⁻¹, a zero-point energy of 57.8 meV per atom, and at 298 K an entropy of 24.7 and a heat capacity of 20.0 J/(K·mol of atoms). The lowest gap in the spectrum runs from 275 to 311 cm⁻¹."]}, "run_times": {"this_property": ["Our DFT code, r²SCAN single point, 17 runs (18 atoms, 4×4×4 k-mesh): 10 to 28 s each on 4 vCPUs (AMD EPYC), summing to 6.4 min.", "Our DFT code, r²SCAN single point, 40 runs (36 atoms, 32 k-points): 11 to 20 s each on 16 vCPUs (AMD EPYC), summing to 10 min.", "Our DFT code, r²SCAN DFPT permittivity and Born charges with their ground state (18 atoms, 50 k-points, further k-points of its own for the field's response): 10 s on 16 vCPUs (AMD EPYC).", "phonopy, phonon spectrum and thermal properties from given force constants (18 atoms): 11 s on 4 vCPUs (Intel Xeon).", "phonopy, phonon density of states from given force constants (18 atoms): 7 s on 4 vCPUs (Intel Xeon).", "phonopy, phonon dispersion from given force constants (18 atoms): 2 s on 4 vCPUs (Intel Xeon).", "Together these used 3.3 vCPU-hours."]}}